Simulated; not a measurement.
{"subject": "A step of wet etching: the Si–N bond of Si(NH₂)₃–NH₂, attacked in water by HF₂⁻ with NH₄⁺, with 3 further water molecules", "context": "The cluster is a free molecule that stands for one site of silicon nitride, with no lattice to hold it. The etchant is met in buffered HF. Clusters and etchants are crossed systematically, so this needn't be a workable etch, and one step's rate isn't a film's etch rate.", "cluster_smiles": "N[Si:1](N)(N)[NH2:2]", "etchant_smiles": "[F-:3].F.[NH4+]", "numbered_atoms": "1 is the centre, 2 leaves it, and 3 or an atom like it attacks. Protons on N, O, S and halogens are free to move, so the names are of the starting forms.", "total_charge": 0, "method": {"search": "A learned potential (OrbMol-v2), with a correction for the solvent that we fitted to DFT, searched at random for the complexes, intermediates and saddles, with protons passing directly or by way of the other molecules. It kept only paths on which the named etchant breaks the named bond, though a water may bind the centre too, and which leave the cluster's other bonds whole. So an attack by another of the molecules, on another bond or on a capping group may be faster. Most of that search ran on a quicker network that we taught to copy the potential, which then refined the lowest. All structures are closed shells, so no path by way of radicals, or of the solid's own electrons and holes, was searched.", "structures_and_vibrations": "B3LYP-D4 in PySCF, in a C-PCM continuum of water with SMD's radii (but at least 2 Å for metals), then converged the lowest candidates, followed each saddle downhill to both its ends by relaxations in short steps, and gave the vibrations, by differences of its forces. Its basis is def2-SVP on H to F, and def2-TZVP on heavier atoms without the main groups' f functions, with diffuse functions on N, chalcogens and halogens. Every structure, vibration and energy here is from DFT or beyond. ", "energies": "Final energies are single points by PySCF, in the def2-TZVPD basis with density fitting, in SMD's continuum of water at 25 °C, with SMD18's radii for Br and I and at least 2 Å for each metal. Elements past Kr have def2's scalar-relativistic core potentials, and there is no other relativity, no spin–orbit coupling and no counterpoise correction. The second continuum is C-PCM, with 1.2 times the van der Waals radii (1.32 Å for H, and at least 2.4 Å for metals) and no surface tensions. The values in a vacuum are on the same structures. There most ions with two or more negative charges don't bind their last electrons, which only the basis holds in. CCSD(T) is a composite estimate of its basis limit in a vacuum, with ωB97M-V's solvation energy added: Hartree–Fock in quadruple zeta, MP2's correlation extrapolated from triple and quadruple zeta (both by PySCF), and Psi4's DLPNO-CCSD(T) less its local MP2 in triple zeta, with its normal cut-offs, but for a tight one on pairs and looser ones on triples. The bases are jun-cc-pV(n+d)Z for H, B to F and Al to Cl, cc-pwCVnZ for the d block, and aug-cc-pwCVnZ less its highest diffuse shell for the heavier p block, with core potentials from Cu on. The d block's outer cores and the heavier p block's d shells are correlated, and other cores are frozen. On 14 small reactions of ours, the local approximation was 0.014 eV (0.6% of their mean size) from canonical CCSD(T) on average, and at most 0.04 eV (3%), and bound every complex a little too weakly. ωB97M-V was repeated in def2-QZVPPD, as a check of the basis. Psi4 repeated ωB97M-V as a second code, with PCMSolver's IEF-PCM on the same spheres, in the median of five tilings. It began from PySCF's orbitals in a small basis, and took from PySCF SMD's surface tensions and any core potentials' integrals.", "charges_and_bond_orders": "Charges, Wiberg's bond orders (both in intrinsic atomic orbitals) and frontier levels are ωB97M-V's in SMD. Atoms are numbered by their lines in that point's own structure, and angles are in degrees.", "free_energies": "A free energy adds to each method's energy the zero-point and thermal terms of a rigid rotor and harmonic oscillator, with Grimme's free-rotor entropy for soft modes, at 1 mol/L. Each state is the lowest arrangement that was found for it, with no symmetry number or entropy of conformers, so values are for one bond. Changes of conformer and of hydrogen bonds, the moves of protons away from an intermediate's centre or within the reactants' and products' complexes, and a metal's uptake of water are all taken to be fast.", "barriers_and_rates": "The barrier is the largest rise in free energy along the path, from the separate reactants, their complex, or any intermediate that is reached before that rise's top. B3LYP-D4, with estimated thermal terms, judges which minima off the path are so reached. But where such a minimum seemed deep enough to raise the barrier, and its way in lay within about 30 kJ/mol of that top, ωB97M-V at 25 °C settles it for all methods. Every method's barrier is along the path that is lowest by ωB97M-V, which needn't be its own lowest. Rates are Eyring's, with no tunnelling or recrossing. The continuum is that of pure water at 25 °C at every temperature, which is a rough stand-in for a hot or concentrated bath, and its own entropy is counted in the energy. Bringing molecules together costs a gas's entropy here, so a barrier from the separate reactants probably grows too fast with temperature, by roughly 15 kJ/mol in 100 K, and these rates give no reliable activation energy."}, "known_errors": "These calculations missed their check against measurements, in every method. On 31 measured rates of molecules in water, ωB97M-V's barriers are 13 kJ/mol (17%) off on average, which is over a hundredfold in rate. It orders 49 of 53 clearly different pairs of molecules' rates rightly, but its differences are about as far off as the measured ones are large. Against 19 etch rates of Si, Ge and their compounds, each taken as one site's barrier, it's 27 kJ/mol (30%) off, and orders only 16 of 21 clear pairs rightly, so it doesn't predict selectivities. Its 22 activation energies are 30 kJ/mol (51%) too low on average. No molecule tested an oxidation, fluoride's attack on Si, or any bond of Si or Ge but Si–O, and nothing tested HfO₂, ZrO₂, a low-k film or any III–V compound but AlN. For Si–N bonds, ωB97M-V's barriers are 38 kJ/mol (40%) too low on average against six etch rates of silicon nitride, and they wrongly make it faster than silica in dilute HF. In our own tests, three new searches in place of the one, with an earlier and less thorough way of following them up, moved 102 barriers by 4 kJ/mol (6%) on average, 13 of them by over 10, and by at most 26. Converging and vibrating the structures again in a triple-zeta basis on every atom moved 21 smaller cases' barriers by 1.2 kJ/mol (1.4%) on average, and by at most 4. The forces leave out the grid's response. Adding it, on a finer grid, moved 34 structures' free energies by 0.3 kJ/mol on average (0.4% of a typical barrier), and by at most 3.", "separate_reactants": {"about": "The zero of every level is the cluster alone at 1 mol/L, and the etchant together with its waters at 1 mol/L, each in the continuum. That leaves out the coming together of HF₂⁻ and NH₄⁺ from a dilute bath, whose free energy is +11 kJ/mol by ωB97M-V at 1 mol/L, from three waters round each.", "cluster": {"centre": "Si2", "centre's_charge": 1.73, "centre's_neighbours": [{"atoms": "Si2–N5", "group": "NH₂, which leaves", "length_ang": 1.724, "bond_order": 0.8, "charge": -1.06, "hydrogen_bonds_accepted": 0}, {"atoms": "Si2–N1", "group": "NH₂", "length_ang": 1.724, "bond_order": 0.8, "charge": -1.06, "hydrogen_bonds_accepted": 0, "angle_from_the_leaving_atom": 103}, {"atoms": "Si2–N3", "group": "NH₂", "length_ang": 1.724, "bond_order": 0.8, "charge": -1.06, "hydrogen_bonds_accepted": 0, "angle_from_the_leaving_atom": 103}, {"atoms": "Si2–N4", "group": "NH₂", "length_ang": 1.724, "bond_order": 0.8, "charge": -1.06, "hydrogen_bonds_accepted": 0, "angle_from_the_leaving_atom": 123}], "highest_filled_eV": -9.204, "lowest_empty_eV": 0.841}, "etchant_with_its_waters": {"molecules": "HF₂⁻ + NH₄⁺ + 3 H₂O", "highest_filled_eV": -11.541}}, "mechanism": "associative: the centre takes a new group, and the bond breaks afterwards", "lowest_path_found": [{"point": "the reactants' complex", "molecules": "SiH₉N₄⁺ + 2 F⁻ + NH₄⁺ + 3 H₂O", "free_energy_at_25_C_kJ_per_mol": {"ωB97M-V": 9.9, "PBE0-D3(BJ)": -1.3, "r²SCAN-D4": -2.5, "LC-ωPBE-D3(BJ)": 5.1, "ωB97M-V in C-PCM": 17.5}, "energy_without_thermal_terms_by_ωB97M-V_kJ_per_mol": -65.7, "centre": "Si2", "centre's_charge": 1.77, "centre's_neighbours": [{"atoms": "Si2–N5", "group": "NH₃, which leaves", "length_ang": 1.824, "bond_order": 0.57, "charge": -0.83, "hydrogen_bonds_accepted": 0}, {"atoms": "Si2–N1", "group": "NH₂", "length_ang": 1.717, "bond_order": 0.8, "charge": -1.03, "hydrogen_bonds_accepted": 1, "angle_from_the_leaving_atom": 102}, {"atoms": "Si2–N3", "group": "NH₂", "length_ang": 1.702, "bond_order": 0.85, "charge": -1.05, "hydrogen_bonds_accepted": 0, "angle_from_the_leaving_atom": 101}, {"atoms": "Si2–N4", "group": "NH₂", "length_ang": 1.689, "bond_order": 0.89, "charge": -1.04, "hydrogen_bonds_accepted": 0, "angle_from_the_leaving_atom": 115}]}, {"point": "saddle 1", "what": "Between the two ends of its descents, Si2–F6 forms.", "unstable_mode_per_cm": "155i", "that_mode_mostly_changes": ["Si2–F6"], "free_energy_at_25_C_kJ_per_mol": {"ωB97M-V": 26.2, "PBE0-D3(BJ)": 24.6, "r²SCAN-D4": 17.4, "LC-ωPBE-D3(BJ)": 22.4, "ωB97M-V in C-PCM": 45.3}, "energy_without_thermal_terms_by_ωB97M-V_kJ_per_mol": -49.7, "centre": "Si2", "centre's_charge": 1.75, "centre's_neighbours": [{"atoms": "Si2–N5", "group": "NH₂, which leaves", "length_ang": 1.691, "bond_order": 0.88, "charge": -1.03, "hydrogen_bonds_accepted": 0}, {"atoms": "Si2–N1", "group": "NH₃", "length_ang": 1.848, "bond_order": 0.55, "charge": -0.79, "hydrogen_bonds_accepted": 0, "angle_from_the_leaving_atom": 117}, {"atoms": "Si2–N3", "group": "NH₂", "length_ang": 1.727, "bond_order": 0.79, "charge": -1.0, "hydrogen_bonds_accepted": 1, "angle_from_the_leaving_atom": 123}, {"atoms": "Si2–N4", "group": "NH₂", "length_ang": 1.744, "bond_order": 0.76, "charge": -1.03, "hydrogen_bonds_accepted": 1, "angle_from_the_leaving_atom": 101}, {"atoms": "Si2–F6", "group": "F", "length_ang": 2.378, "bond_order": 0.15, "charge": -0.7, "hydrogen_bonds_accepted": 2, "angle_from_the_leaving_atom": 78}]}, {"point": "intermediate 1", "what": "an adduct", "molecules": "SiH₉N₄F + F⁻ + NH₄⁺ + 3 H₂O", "energy_without_thermal_terms_by_ωB97M-V_kJ_per_mol": -104.4, "note": "It's the same molecule as intermediate 4, but for its conformer and any protons away from the centre, with a like group named as the one that leaves. So no saddle need be crossed between them.", "centre": "Si2", "centre's_charge": 1.77, "centre's_neighbours": [{"atoms": "Si2–N5", "group": "NH₂, which leaves", "length_ang": 1.755, "bond_order": 0.74, "charge": -1.01, "hydrogen_bonds_accepted": 1}, {"atoms": "Si2–N1", "group": "NH₂", "length_ang": 1.756, "bond_order": 0.74, "charge": -1.01, "hydrogen_bonds_accepted": 1, "angle_from_the_leaving_atom": 119}, {"atoms": "Si2–N3", "group": "NH₃", "length_ang": 2.005, "bond_order": 0.42, "charge": -0.79, "hydrogen_bonds_accepted": 0, "angle_from_the_leaving_atom": 89}, {"atoms": "Si2–N4", "group": "NH₂", "length_ang": 1.758, "bond_order": 0.74, "charge": -1.0, "hydrogen_bonds_accepted": 1, "angle_from_the_leaving_atom": 122}, {"atoms": "Si2–F6", "group": "F", "length_ang": 1.72, "bond_order": 0.48, "charge": -0.66, "hydrogen_bonds_accepted": 0, "angle_from_the_leaving_atom": 92}]}, {"point": "saddle 2", "what": "Between the two ends of its descents, H13 moves from N8 to N1.", "unstable_mode_per_cm": "1055i", "that_mode_mostly_changes": ["N1–H13", "N8–H13"], "free_energy_at_25_C_kJ_per_mol": {"ωB97M-V": -21.9, "PBE0-D3(BJ)": -30.0, "r²SCAN-D4": -37.7, "LC-ωPBE-D3(BJ)": -26.7, "ωB97M-V in C-PCM": -13.5}, "energy_without_thermal_terms_by_ωB97M-V_kJ_per_mol": -90.3, "centre": "Si2", "centre's_charge": 1.78, "centre's_neighbours": [{"atoms": "Si2–N5", "group": "NH₂, which leaves", "length_ang": 1.747, "bond_order": 0.76, "charge": -1.01, "hydrogen_bonds_accepted": 1}, {"atoms": "Si2–N1", "group": "NH₂", "length_ang": 1.804, "bond_order": 0.62, "charge": -0.92, "hydrogen_bonds_accepted": 1, "angle_from_the_leaving_atom": 116}, {"atoms": "Si2–N3", "group": "NH₃", "length_ang": 1.99, "bond_order": 0.43, "charge": -0.79, "hydrogen_bonds_accepted": 0, "angle_from_the_leaving_atom": 89}, {"atoms": "Si2–N4", "group": "NH₂", "length_ang": 1.72, "bond_order": 0.82, "charge": -1.04, "hydrogen_bonds_accepted": 0, "angle_from_the_leaving_atom": 127}, {"atoms": "Si2–F6", "group": "F", "length_ang": 1.718, "bond_order": 0.48, "charge": -0.66, "hydrogen_bonds_accepted": 0, "angle_from_the_leaving_atom": 92}], "other_changing_bonds": [{"atoms": "N1–H13", "length_ang": 1.331, "bond_order": 0.4}, {"atoms": "N8–H13", "length_ang": 1.275, "bond_order": 0.46}]}, {"point": "intermediate 2", "what": "an adduct", "molecules": "SiH₁₀N₄F⁺ + F⁻ + NH₃ + 3 H₂O", "free_energy_at_25_C_kJ_per_mol": {"ωB97M-V": -36.8, "PBE0-D3(BJ)": -38.6, "r²SCAN-D4": -43.7, "LC-ωPBE-D3(BJ)": -38.2, "ωB97M-V in C-PCM": -28.2}, "energy_without_thermal_terms_by_ωB97M-V_kJ_per_mol": -112.2, "note": "It's the same molecule as intermediate 3, but for its conformer and any protons away from the centre, with a like group named as the one that leaves. So no saddle need be crossed between them.", "centre": "Si2", "centre's_charge": 1.79, "centre's_neighbours": [{"atoms": "Si2–N5", "group": "NH₂, which leaves", "length_ang": 1.734, "bond_order": 0.79, "charge": -1.01, "hydrogen_bonds_accepted": 1}, {"atoms": "Si2–N1", "group": "NH₃", "length_ang": 1.857, "bond_order": 0.54, "charge": -0.81, "hydrogen_bonds_accepted": 0, "angle_from_the_leaving_atom": 112}, {"atoms": "Si2–N3", "group": "NH₃", "length_ang": 1.974, "bond_order": 0.44, "charge": -0.79, "hydrogen_bonds_accepted": 0, "angle_from_the_leaving_atom": 89}, {"atoms": "Si2–N4", "group": "NH₂", "length_ang": 1.708, "bond_order": 0.85, "charge": -1.04, "hydrogen_bonds_accepted": 0, "angle_from_the_leaving_atom": 130}, {"atoms": "Si2–F6", "group": "F", "length_ang": 1.708, "bond_order": 0.49, "charge": -0.66, "hydrogen_bonds_accepted": 0, "angle_from_the_leaving_atom": 92}]}, {"point": "intermediate 3", "what": "an adduct", "molecules": "SiH₁₀N₄F⁺ + F⁻ + NH₃ + 3 H₂O", "free_energy_at_25_C_kJ_per_mol": {"ωB97M-V": -35.7, "PBE0-D3(BJ)": -38.0, "r²SCAN-D4": -43.2, "LC-ωPBE-D3(BJ)": -37.4, "ωB97M-V in C-PCM": -28.1}, "energy_without_thermal_terms_by_ωB97M-V_kJ_per_mol": -109.5, "note": "It's the same molecule as intermediate 2, but for its conformer and any protons away from the centre, with a like group named as the one that leaves. So no saddle need be crossed between them.", "centre": "Si2", "centre's_charge": 1.79, "centre's_neighbours": [{"atoms": "Si2–N5", "group": "NH₃, which leaves", "length_ang": 1.973, "bond_order": 0.44, "charge": -0.79, "hydrogen_bonds_accepted": 0}, {"atoms": "Si2–N1", "group": "NH₂", "length_ang": 1.733, "bond_order": 0.79, "charge": -1.01, "hydrogen_bonds_accepted": 1, "angle_from_the_leaving_atom": 90}, {"atoms": "Si2–N3", "group": "NH₂", "length_ang": 1.708, "bond_order": 0.85, "charge": -1.04, "hydrogen_bonds_accepted": 0, "angle_from_the_leaving_atom": 90}, {"atoms": "Si2–N4", "group": "NH₃", "length_ang": 1.862, "bond_order": 0.53, "charge": -0.81, "hydrogen_bonds_accepted": 0, "angle_from_the_leaving_atom": 86}, {"atoms": "Si2–F6", "group": "F", "length_ang": 1.705, "bond_order": 0.49, "charge": -0.65, "hydrogen_bonds_accepted": 0, "angle_from_the_leaving_atom": 175}]}, {"point": "saddle 3", "what": "Between the two ends of its descents, Si2–N5 breaks.", "unstable_mode_per_cm": "94i", "that_mode_mostly_changes": ["Si2–N5"], "free_energy_at_25_C_kJ_per_mol": {"ωB97M-V": -13.1, "PBE0-D3(BJ)": -12.0, "r²SCAN-D4": -18.0, "LC-ωPBE-D3(BJ)": -10.8, "ωB97M-V in C-PCM": 1.0}, "energy_without_thermal_terms_by_ωB97M-V_kJ_per_mol": -56.9, "centre": "Si2", "centre's_charge": 1.89, "centre's_neighbours": [{"atoms": "Si2–N5", "group": "NH₃, which leaves", "length_ang": 3.085, "bond_order": 0.06, "charge": -0.88, "hydrogen_bonds_accepted": 0}, {"atoms": "Si2–N1", "group": "NH₂", "length_ang": 1.699, "bond_order": 0.84, "charge": -1.03, "hydrogen_bonds_accepted": 1, "angle_from_the_leaving_atom": 77}, {"atoms": "Si2–N3", "group": "NH₂", "length_ang": 1.681, "bond_order": 0.88, "charge": -1.05, "hydrogen_bonds_accepted": 0, "angle_from_the_leaving_atom": 79}, {"atoms": "Si2–N4", "group": "NH₃", "length_ang": 1.794, "bond_order": 0.59, "charge": -0.83, "hydrogen_bonds_accepted": 0, "angle_from_the_leaving_atom": 72}, {"atoms": "Si2–F6", "group": "F", "length_ang": 1.623, "bond_order": 0.61, "charge": -0.58, "hydrogen_bonds_accepted": 1, "angle_from_the_leaving_atom": 172}]}, {"point": "the products' complex", "molecules": "SiH₉N₃OF⁺ + 2 NH₃ + F⁻ + 2 H₂O", "free_energy_at_25_C_kJ_per_mol": {"ωB97M-V": -83.5, "PBE0-D3(BJ)": -83.9, "r²SCAN-D4": -94.7, "LC-ωPBE-D3(BJ)": -84.4, "ωB97M-V in C-PCM": -73.6}, "energy_without_thermal_terms_by_ωB97M-V_kJ_per_mol": -153.5, "centre": "Si2", "centre's_charge": 1.83, "centre's_neighbours": [{"atoms": "Si2–N5", "group": "NH₃, which leaves", "length_ang": 3.898, "bond_order": 0, "charge": -0.85, "hydrogen_bonds_accepted": 1}, {"atoms": "Si2–N1", "group": "NH₃", "length_ang": 1.929, "bond_order": 0.47, "charge": -0.78, "hydrogen_bonds_accepted": 0}, {"atoms": "Si2–N3", "group": "NH₂", "length_ang": 1.722, "bond_order": 0.8, "charge": -1.03, "hydrogen_bonds_accepted": 1}, {"atoms": "Si2–N4", "group": "NH₃", "length_ang": 1.945, "bond_order": 0.47, "charge": -0.78, "hydrogen_bonds_accepted": 0}, {"atoms": "Si2–F7", "group": "F", "length_ang": 1.652, "bond_order": 0.56, "charge": -0.61, "hydrogen_bonds_accepted": 0}, {"atoms": "Si2–O11", "group": "OH", "length_ang": 1.64, "bond_order": 0.77, "charge": -0.96, "hydrogen_bonds_accepted": 0}]}], "barrier": {"at_25_C_kJ_per_mol": {"ωB97M-V": 26.2, "PBE0-D3(BJ)": 26.6, "r²SCAN-D4": 25.7, "LC-ωPBE-D3(BJ)": 27.4, "ωB97M-V in C-PCM": 45.3}, "range_over_the_methods_kJ_per_mol": 19.6, "that_range_as_percent_of_ωB97M-V's_barrier": 75, "by_ωB97M-V_it_runs": "from the separate reactants to saddle 1", "its_parts_by_ωB97M-V_kJ_per_mol": {"energy_in_a_vacuum": 5.2, "the_continuum": -54.9, "zero_point_energy": 22.6, "thermal_enthalpy": -3.4, "minus_T_times_entropy": 56.7}, "the_same_rise_by_the_structures'_B3LYP-D4_kJ_per_mol": 26.6, "the_same_rise_in_repeats_kJ_per_mol": {"ωB97M-V/def2-QZVPPD": 28.8, "ωB97M-V by Psi4": 26.2}}, "rates": [{"celsius": 25, "barrier_by_ωB97M-V_kJ_per_mol": 26.2, "log10_of_the_rate_per_second_with_1_mol_per_L_of_etchant_with_its_parts_together": {"ωB97M-V": 8.2, "PBE0-D3(BJ)": 8.1, "r²SCAN-D4": 8.3, "LC-ωPBE-D3(BJ)": 8.0, "ωB97M-V in C-PCM": 4.9}}, {"celsius": 80, "log10_of_the_rate_per_second_with_1_mol_per_L_of_etchant_with_its_parts_together": {"ωB97M-V": 7.4, "PBE0-D3(BJ)": 7.6, "r²SCAN-D4": 8.7, "LC-ωPBE-D3(BJ)": 7.9, "ωB97M-V in C-PCM": 4.6}}], "another_path": {"mechanism": "associative: the centre takes a new group, and the bond breaks afterwards", "points": ["the reactants' complex", {"point": "saddle 4", "what": "Between the two ends of its descents, Si2–F6 forms.", "unstable_mode_per_cm": "158i", "that_mode_mostly_changes": ["Si2–F6"], "free_energy_at_25_C_kJ_per_mol": {"ωB97M-V": 30.3, "PBE0-D3(BJ)": 29.3, "r²SCAN-D4": 22.0, "LC-ωPBE-D3(BJ)": 31.0, "ωB97M-V in C-PCM": 41.7}, "energy_without_thermal_terms_by_ωB97M-V_kJ_per_mol": -50.8, "centre": "Si2", "centre's_charge": 1.75, "centre's_neighbours": [{"atoms": "Si2–N5", "group": "NH₃, which leaves", "length_ang": 1.861, "bond_order": 0.52, "charge": -0.78, "hydrogen_bonds_accepted": 0}, {"atoms": "Si2–N1", "group": "NH₂", "length_ang": 1.732, "bond_order": 0.79, "charge": -1.06, "hydrogen_bonds_accepted": 0, "angle_from_the_leaving_atom": 102}, {"atoms": "Si2–N3", "group": "NH₂", "length_ang": 1.701, "bond_order": 0.86, "charge": -1.04, "hydrogen_bonds_accepted": 0, "angle_from_the_leaving_atom": 107}, {"atoms": "Si2–N4", "group": "NH₂", "length_ang": 1.727, "bond_order": 0.8, "charge": -1.0, "hydrogen_bonds_accepted": 1, "angle_from_the_leaving_atom": 111}, {"atoms": "Si2–F6", "group": "F", "length_ang": 2.33, "bond_order": 0.17, "charge": -0.7, "hydrogen_bonds_accepted": 2, "angle_from_the_leaving_atom": 77}]}, {"point": "intermediate 4", "what": "an adduct", "molecules": "SiH₉N₄F + F⁻ + NH₄⁺ + 3 H₂O", "free_energy_at_25_C_kJ_per_mol": {"ωB97M-V": -33.7, "PBE0-D3(BJ)": -38.1, "r²SCAN-D4": -43.6, "LC-ωPBE-D3(BJ)": -37.0, "ωB97M-V in C-PCM": -26.6}, "energy_without_thermal_terms_by_ωB97M-V_kJ_per_mol": -107.8, "note": "It's the same molecule as intermediate 1, but for its conformer and any protons away from the centre, with a like group named as the one that leaves. So no saddle need be crossed between them.", "centre": "Si2", "centre's_charge": 1.76, "centre's_neighbours": [{"atoms": "Si2–N5", "group": "NH₃, which leaves", "length_ang": 1.994, "bond_order": 0.42, "charge": -0.79, "hydrogen_bonds_accepted": 0}, {"atoms": "Si2–N1", "group": "NH₂", "length_ang": 1.766, "bond_order": 0.71, "charge": -1.01, "hydrogen_bonds_accepted": 1, "angle_from_the_leaving_atom": 89}, {"atoms": "Si2–N3", "group": "NH₂", "length_ang": 1.725, "bond_order": 0.81, "charge": -1.05, "hydrogen_bonds_accepted": 0, "angle_from_the_leaving_atom": 89}, {"atoms": "Si2–N4", "group": "NH₂", "length_ang": 1.764, "bond_order": 0.71, "charge": -1.01, "hydrogen_bonds_accepted": 1, "angle_from_the_leaving_atom": 88}, {"atoms": "Si2–F6", "group": "F", "length_ang": 1.724, "bond_order": 0.48, "charge": -0.67, "hydrogen_bonds_accepted": 0, "angle_from_the_leaving_atom": 179}], "imaginary_modes_counted_as_real_per_cm": ["6i"]}, "intermediate 1", "saddle 2", "intermediate 2", "intermediate 3", "saddle 3", "the products' complex"], "barrier_at_25_C_kJ_per_mol": {"ωB97M-V": 30.3, "PBE0-D3(BJ)": 30.6, "r²SCAN-D4": 25.7, "LC-ωPBE-D3(BJ)": 31.0, "ωB97M-V in C-PCM": 41.7}}, "net_reaction": {"about": "That bond's reaction with the neutral reagent, between separate molecules in the continuum with no explicit water, each at 1 mol/L but for water, which is pure. Against eight measured equilibria, ωB97M-V's net reactions are 28 kJ/mol (109%) too favourable for the four in which HF replaces a borate's OH, and 6 (47%) off on average for the rest. Against the NBS tables (Wagman et al., J. Phys. Chem. Ref. Data 11, Suppl. 2, 1982), ωB97M-V in SMD hydrates a lone HF 14 kJ/mol (43%) too weakly, and a water 4 kJ/mol (16%) too strongly, which by itself makes the side with HF too high.", "smiles": "F + N[Si](N)(N)N >> N + N[Si](N)(N)F", "free_energy_at_25_C_kJ_per_mol": {"ωB97M-V": -97.4, "PBE0-D3(BJ)": -93.3, "r²SCAN-D4": -100.8, "LC-ωPBE-D3(BJ)": -94.6, "CCSD(T)": -95.3, "ωB97M-V in C-PCM": -98.0}, "energy_without_thermal_terms_by_ωB97M-V_kJ_per_mol": -91.0}, "other_saddles_or_held_points": {"about": "These are the structures' own B3LYP-D4 energies, with no thermal terms, above the reactants' complex. None is on the paths above.", "list": [{"between": ["intermediate 4", "intermediate 3"], "is_a_saddle": true, "energy_kJ_per_mol": 1.3, "changing_bonds_ang": ["N–H 1.28", "N–H 1.33"]}, {"between": ["intermediate 3", "intermediate 1"], "is_a_saddle": true, "energy_kJ_per_mol": 2.7, "changing_bonds_ang": ["N–H 1.25", "O–H 1.27"]}, {"between": ["the products' complex", "intermediate 4"], "is_a_saddle": true, "energy_kJ_per_mol": 18.3, "changing_bonds_ang": ["Si–N 2.86"]}]}, "starts_in_the_search": 9240, "series": ["Si–NH₂, with NH₂ or OH on the centre, in which what changes is the number of OH groups on the centre", "Si–NH₂, with NH₂ or F on the centre, in which what changes is the number of F groups on the centre", "Si–NH₂, with NH₂ or NHSiH₃ on the centre, in which what changes is the number of NHSiH₃ groups on the centre", "Si(NH₂)₃ bound to N, in which what changes is the group that leaves", "Si(NH₂)₃–NH₂ with each etchant"], "structures_ang": {"the separate cluster": ["N -1.198 -1.166 0.421", "Si 0.000 -0.001 -0.001", "N 0.064 1.573 0.702", "N -0.334 0.322 -1.661", "N 1.466 -0.730 0.536", "H -1.166 -1.616 1.333", "H -2.162 -1.032 0.125", "H -0.646 2.262 0.464", "H 0.356 1.682 1.670", "H -0.529 -0.448 -2.296", "H 0.169 1.063 -2.143", "H 2.333 -0.197 0.517", "H 1.647 -1.711 0.332"], "the reactants' complex": ["N -0.786 -1.556 -0.501", "Si 0.886 -1.932 -0.602", "N 1.681 -2.361 -2.044", "N 1.189 -3.130 0.548", "N 1.646 -0.315 -0.236", "F 1.051 0.784 2.151", "F 0.736 1.738 -1.652", "N 0.136 2.829 0.716", "O -1.803 1.062 -1.825", "O -1.330 -0.298 2.022", "O -2.579 1.789 0.819", "H -1.430 -2.342 -0.601", "H -1.143 -0.759 -1.042", "H 1.535 -3.283 -2.451", "H 1.858 -1.670 -2.771", "H 0.660 -3.203 1.413", "H 2.065 -3.645 0.584", "H 1.442 0.035 0.740", "H 1.312 0.467 -0.879", "H 2.667 -0.351 -0.328", "H -0.893 2.791 0.801", "H 0.547 2.118 1.381", "H 0.476 3.770 0.926", "H 0.403 2.538 -0.262", "H -2.156 1.338 -0.954", "H -0.849 1.335 -1.804", "H -1.193 -0.825 1.196", "H -0.434 0.112 2.170", "H -3.472 1.952 1.156", "H -2.224 1.013 1.332"], "saddle 1": ["N 0.424 -0.223 0.972", "Si -0.518 -0.813 -0.505", "N -2.190 -0.547 -0.163", "N -0.174 -2.509 -0.284", "N 0.182 -0.527 -2.017", "F -0.624 1.559 -0.642", "F 2.953 0.123 0.225", "N 1.924 2.186 -1.059", "O -1.676 2.678 1.513", "O -2.555 0.151 2.546", "O 2.763 -2.495 -0.333", "H 0.078 0.678 1.314", "H 0.371 -0.887 1.752", "H -2.801 -1.334 -0.385", "H -2.592 0.316 -0.525", "H -0.462 -3.130 -1.041", "H -0.453 -2.937 0.599", "H 0.717 -1.243 -2.501", "H 0.111 0.348 -2.521", "H 1.452 -0.096 0.743", "H 2.148 2.197 -2.058", "H 2.439 1.389 -0.581", "H 0.884 2.031 -0.928", "H 2.203 3.082 -0.650", "H -1.300 2.312 0.673", "H -2.025 1.886 1.971", "H -3.501 0.105 2.747", "H -2.474 -0.182 1.611", "H 1.781 -2.584 -0.319", "H 2.915 -1.535 -0.153"], "intermediate 1": ["N 0.674 1.358 0.654", "Si 0.961 0.454 -0.824", "N 1.105 -1.198 0.303", "N -0.408 -0.274 -1.654", "N 2.616 0.198 -1.346", "F 0.811 1.879 -1.776", "F -1.149 -1.895 1.764", "N -1.889 0.619 1.734", "O 4.302 1.316 0.619", "O -3.017 0.281 -0.887", "O -3.084 -2.419 0.065", "H 1.166 1.056 1.494", "H 0.782 2.368 0.565", "H -2.343 -2.275 0.712", "H 1.860 -1.121 0.991", "H -0.513 0.042 -2.618", "H -0.490 -1.290 -1.641", "H 2.888 0.690 -2.197", "H 2.979 -0.753 -1.387", "H -1.672 -0.413 1.870", "H -2.195 1.062 2.603", "H -2.607 0.712 1.000", "H 0.240 -1.436 0.840", "H -0.999 1.056 1.373", "H 3.714 1.779 1.234", "H 3.689 0.936 -0.071", "H -3.477 0.669 -1.646", "H -2.064 0.155 -1.177", "H 1.327 -2.024 -0.261", "H -3.206 -1.536 -0.338"], "saddle 2": ["N 0.783 -1.137 -0.128", "Si -0.611 -1.242 1.011", "N -1.247 0.471 0.222", "N -0.439 -0.451 2.528", "N -2.042 -2.026 0.385", "F 0.001 -2.717 1.646", "F -0.446 0.176 -2.460", "N 2.596 0.473 0.825", "O 1.030 2.241 -2.185", "O -1.664 -2.173 -2.482", "O 0.734 2.740 0.471", "H 1.229 -2.044 -0.278", "H 1.729 -0.336 0.358", "H -1.220 0.430 -0.813", "H -0.651 1.273 0.480", "H -0.787 0.479 2.736", "H -0.218 -0.975 3.369", "H -2.247 -2.951 0.760", "H -2.908 -1.496 0.310", "H -1.808 -2.236 -1.507", "H 2.154 1.400 0.889", "H 0.833 2.673 -0.514", "H 3.420 0.544 0.223", "H 0.588 3.679 0.656", "H 0.439 1.441 -2.339", "H 0.716 2.918 -2.801", "H 2.906 0.191 1.759", "H 0.537 -0.755 -1.052", "H -2.200 0.711 0.506", "H -1.208 -1.298 -2.573"], "intermediate 2": ["N 0.724 -1.141 -0.185", "Si -0.680 -1.226 1.026", "N -1.288 0.487 0.256", "N -0.451 -0.454 2.533", "N -2.080 -2.003 0.361", "F -0.048 -2.702 1.607", "F -0.342 0.124 -2.407", "N 2.799 0.518 0.840", "O 1.138 2.199 -2.072", "O -1.670 -2.172 -2.536", "O 0.593 2.773 0.542", "H 1.114 -2.070 -0.369", "H 1.525 -0.547 0.193", "H -1.297 0.450 -0.777", "H -0.673 1.284 0.495", "H -0.709 0.504 2.745", "H -0.139 -0.966 3.352", "H -2.293 -2.940 0.700", "H -2.943 -1.478 0.235", "H -1.829 -2.243 -1.567", "H 2.343 1.422 0.993", "H 0.795 2.660 -0.422", "H 3.593 0.684 0.219", "H 0.174 3.643 0.614", "H 0.551 1.407 -2.256", "H 0.875 2.871 -2.718", "H 3.184 0.219 1.738", "H 0.447 -0.727 -1.101", "H -2.230 0.740 0.569", "H -1.182 -1.316 -2.606"], "intermediate 3": ["N -0.236 2.619 -0.196", "Si 0.705 1.573 0.814", "N 2.363 1.633 1.223", "N -0.196 0.077 1.462", "N 1.140 0.466 -0.761", "F 0.243 2.430 2.214", "F -2.452 -0.664 0.199", "N -0.110 -3.400 -0.932", "O -1.239 -0.634 -2.062", "O -3.049 1.893 -0.014", "O 1.581 -2.087 0.745", "H -0.403 3.561 0.154", "H -0.077 2.647 -1.202", "H 2.694 2.163 2.022", "H 3.121 1.278 0.649", "H 0.406 -0.768 1.400", "H -0.447 0.201 2.448", "H 1.730 0.978 -1.424", "H 1.657 -0.381 -0.491", "H -1.772 -0.655 -1.212", "H -0.892 -3.863 -0.463", "H 0.980 -2.646 0.152", "H 0.311 -4.093 -1.554", "H -0.511 -2.667 -1.524", "H -1.717 -0.033 -2.650", "H -1.090 -0.170 0.954", "H -2.115 2.196 -0.094", "H 2.009 -2.708 1.352", "H -2.939 0.913 0.078", "H 0.306 0.143 -1.288"], "saddle 3": ["N 0.892 2.390 -0.347", "Si 1.359 0.766 -0.181", "N 2.788 0.356 0.606", "N -0.073 -0.180 0.342", "N 0.683 1.589 2.715", "F 1.555 0.193 -1.687", "F -2.226 -0.113 -1.301", "N 0.462 -2.924 0.265", "O -0.666 -1.322 -3.061", "O -1.690 2.448 -1.794", "O -3.170 -2.117 0.109", "H 0.613 2.882 0.502", "H 1.501 2.991 -0.905", "H 3.009 0.713 1.532", "H 3.260 -0.526 0.415", "H 0.139 -1.238 0.358", "H -0.327 0.108 1.295", "H 1.461 2.236 2.863", "H -0.162 2.100 2.981", "H -1.284 -0.878 -2.425", "H 0.154 -3.437 1.095", "H -2.867 -1.347 -0.439", "H 1.454 -3.137 0.139", "H -0.030 -3.333 -0.533", "H 0.203 -0.967 -2.819", "H -0.920 -0.067 -0.274", "H -0.819 2.500 -1.345", "H -4.135 -2.047 0.126", "H -1.963 1.510 -1.645", "H 0.799 0.849 3.413"], "the products' complex": ["N -0.499 -2.709 0.796", "Si 0.058 -0.911 1.216", "N 1.621 -1.227 0.566", "N 0.632 0.870 1.744", "N -0.192 -2.984 -2.076", "F 1.498 2.369 -0.356", "F -0.252 -1.221 2.809", "N -2.146 2.179 0.387", "O 1.498 0.317 -1.982", "O -0.155 4.227 -0.980", "O -1.219 -0.348 0.354", "H -1.476 -2.865 1.057", "H 0.050 -3.431 1.274", "H 1.513 -0.376 -1.291", "H 1.924 -2.172 0.342", "H 0.947 1.464 0.935", "H -0.116 1.384 2.218", "H 0.796 -3.083 -2.320", "H -0.508 -2.109 -2.502", "H 2.423 -0.645 0.796", "H -3.057 2.186 -0.078", "H -1.562 2.875 -0.092", "H -0.688 -3.739 -2.556", "H -2.306 2.531 1.335", "H -0.423 -2.886 -0.241", "H 1.505 1.148 -1.434", "H 0.508 3.504 -0.767", "H -0.272 4.185 -1.941", "H 1.411 0.838 2.409", "H -1.509 0.627 0.376"], "saddle 4": ["N -1.208 -1.544 2.631", "Si -1.300 -0.438 1.302", "N -2.959 -0.453 0.929", "N -0.312 0.848 1.896", "N -0.425 -1.371 -0.050", "F -1.343 1.055 -0.486", "F 1.561 0.146 -2.953", "N 1.025 2.071 -1.191", "O -1.079 -0.222 -2.807", "O 2.354 -1.072 -0.845", "O 2.446 0.861 1.144", "H -1.660 -2.453 2.563", "H -0.337 -1.631 3.151", "H -3.347 0.167 0.226", "H -3.633 -0.723 1.641", "H -0.295 0.931 2.913", "H -0.463 1.763 1.478", "H -0.782 -1.151 -0.993", "H -0.550 -2.379 0.091", "H 0.602 -1.220 -0.113", "H 1.312 1.418 -1.969", "H 0.054 1.791 -0.889", "H 1.664 1.932 -0.390", "H 1.049 3.046 -1.499", "H -0.101 -0.112 -2.931", "H -1.287 0.364 -2.042", "H 2.862 -1.871 -1.047", "H 2.102 -0.657 -1.726", "H 2.539 0.123 0.502", "H 1.513 0.782 1.466"], "intermediate 4": ["N 2.347 0.971 -0.082", "Si 1.072 0.327 -1.119", "N 1.329 -0.930 -2.272", "N -0.560 0.937 -0.840", "N 0.708 -1.065 0.261", "F 1.357 1.542 -2.309", "F -0.479 0.175 2.499", "N 0.918 2.314 1.993", "O -1.901 -2.567 -0.315", "O -2.639 -1.092 1.927", "O -2.334 -0.615 -2.287", "H 3.016 1.579 -0.553", "H 2.868 0.312 0.497", "H 1.656 -0.729 -3.211", "H 1.358 -1.921 -2.056", "H -0.058 -1.694 -0.026", "H -0.961 0.817 0.090", "H 0.403 -0.655 1.164", "H 1.521 -1.657 0.450", "H -0.716 1.898 -1.139", "H 1.502 2.627 2.774", "H 0.351 3.102 1.664", "H 1.525 1.947 1.202", "H 0.292 1.505 2.292", "H -2.202 -2.087 0.492", "H -2.107 -1.952 -1.054", "H -2.887 -1.614 2.704", "H -1.809 -0.595 2.194", "H -1.669 -0.022 -1.818", "H -1.903 -0.858 -3.121"]}, "run_times": ["search by a learned potential (OrbMol-v2) plus a model of solvation (30 atoms): 1,002 s on 32 vCPUs (AMD EPYC).", "convergence of saddles, with the descents to their ends, by B3LYP-D4 in C-PCM water, in PySCF, 7 runs (30 atoms): 452 to 1,501 s each on 8 vCPUs (AMD EPYC, Intel Xeon).", "relaxation of the lowest candidates by B3LYP-D4 in C-PCM water, in PySCF, 7 runs (30 atoms): 65 to 770 s each on 8 vCPUs (AMD EPYC, Intel Xeon).", "vibrations by B3LYP-D4 in C-PCM water, in PySCF, 12 runs (17 to 30 atoms): 160 to 1,417 s each on 16 vCPUs (AMD EPYC, Intel Xeon).", "def2-TZVPD single points in PySCF, in four functionals in SMD water, and in ωB97M-V also in C-PCM and a vacuum, 17 runs (2 to 30 atoms): 11 to 1,074 s each on 4 vCPUs (AMD EPYC).", "search by a learned potential (OrbMol-v2) plus a model of solvation, 4 runs (11 to 17 atoms): 122 to 483 s each on 16 vCPUs (AMD EPYC).", "relaxation of the lowest candidates by B3LYP-D4 in C-PCM water, in PySCF, 7 runs (2 to 17 atoms): 12 to 290 s each on 4 vCPUs (AMD EPYC, Intel Xeon).", "vibrations by B3LYP-D4 in C-PCM water, in PySCF, 4 runs (2 to 13 atoms): 7 to 189 s each on 4 vCPUs (AMD EPYC).", "search by a learned potential (OrbMol-v2) plus a model of solvation, 2 runs (2 to 4 atoms): 11 to 14 s each on 4 vCPUs (AMD EPYC).", "ωB97M-V/def2-QZVPPD single point in SMD water, in PySCF, 10 runs (30 atoms): 250 to 408 s each on 16 vCPUs (AMD EPYC, Intel Xeon).", "ωB97M-V/def2-QZVPPD single point in SMD water, in PySCF, 2 runs (13 to 17 atoms): 66 to 204 s each on 4 vCPUs (AMD EPYC)."]}